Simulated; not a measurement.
{"formula": "LuTaO4", "space_group": "C2/c", "property": "point defect", "of": {"defect": "Mg on Lu's site"}, "method": {"name": "HSE06 supercell at one k-point, with the atoms held where r²SCAN left them after a search in PBEsol, and corrected for its size", "program": "VASP 6.6.1, with our DFT code for the band gap and the permittivities, and pydefect 0.10.1 for the correction", "known_error": "Only two deep acceptors' levels were checked, which were 0.06 and 0.13 eV deeper than measured; it binds localised holes less deeply than our study in r²SCAN, by up to 2 eV in the widest gaps."}, "notes": ["Charges from +3 to −1 were calculated, in a supercell of 60 atoms whose images lie 9.7 Å apart. There, at one mean-value k-point, away from Γ, VASP relaxed 14 defect structures with PBEsol, and then, with r²SCAN, the best at each charge that the defect held. A relaxation stops, often at its first step in the second functional, once it is predicted to gain under 4 meV more in the first or 8 meV in the second, and that gain is counted. One that runs out of steps may have up to 50 meV left. The size correction (after Kumagai and Oba) uses a static permittivity of 14 to 29 by axis.", "This Mg has no valence electron left to give once the defect's charge is −1, so at +3 the further holes are on the host's atoms, some of which may have formed a new bond. Only the nearest neighbours are listed, so longer bonds may be left out.", "The remaining notes are on the crystal's structure and ground state.", "In a wide-gap oxide of Ti, V, Nb, Ta, Mo or W, the gap in r²SCAN is typically 0 to 15% below the measured edge of absorption, by our tests."], "caution": "Some of these results are doubtful; see the notes after them.", "structure": {"cell": {"a": 6.918, "b": 10.831, "c": 5.025, "beta": 131.04}, "sites": [["Lu", "4e", 0, 0.1314, 0.25], ["Ta", "4e", 0, 0.6033, 0.25], ["O", "8f", 0.1612, 0.2887, 0.6608], ["O", "8f", 0.246, 0.4684, 0.2173]], "relaxed_in": "r²SCAN", "starting_structure": "a calculated one from the Materials Project"}, "values": {"host_band_gap_eV": 5.72, "stable_charges": null, "transition_levels": [{"charges": "+3/+2", "above_valence_band_eV": 0.26, "below_conduction_band_eV": 5.46}, {"charges": "+2/-1", "above_valence_band_eV": null, "below_conduction_band_eV": null}]}, "ground_state": {"method": "r²SCAN", "program": "our DFT code", "energy_above_hull_meV_per_atom": 0, "magnetic_order": "none"}, "notes_on_the_results": {"notes": ["VASP then ran HSE06 on five of the defect's structures and on the perfect cell, with the atoms held. Those are the states that were stable in r²SCAN or might become so, and the hybrid hasn't tested any other charge. The valence-band top is the perfect cell's highest level, moved by r²SCAN's step from its k-point to the true top, and the gap of 5.7 eV is HSE06's by our DFT code. These values leave out spin–orbit coupling, which narrows the ground state's gap by 0.05 eV.", "The study in r²SCAN has these doubts. The closed shell at a charge of +1 came out unstable beside a stable open one, from whose structure it wasn't started. So a lower form or spin of it may have been missed, and its energy and levels aren't settled. By this method a hole also traps itself in the perfect crystal, by 0.37 eV, so no more than the rest of its depth binds it to the defect. The hybrid ran only on its structures, so a level beside a charge of +1 isn't settled here either.", "As the Fermi level rises through the gap, the defect's charge seems to go from +3 to +2, then −1. (+3/+2) lies 0.26 eV above the valence-band top and 5.46 eV below the conduction-band bottom. (+2/−1) isn't settled, and came out 0.86 eV above the valence-band top and 4.86 eV below the conduction-band bottom. It takes more than one electron at once (negative U), and there the charge +1 lies 0.47 eV higher and 0 lies 0.27 eV higher.", "Counting from the valence-band top, the study from r²SCAN's energies, in the same gap, has (+3/+2) at 0.16 eV; (+2/0) unsettled at 0.74 eV; (0/−1) at 0.81 eV. That study's energy at a charge of 0 isn't plain r²SCAN's, whose self-interaction tends to spread a carrier. The trapped hole's energy is taken from its orbital, as calculated in the same structure without that carrier. Not all of that study's levels are settled.", "At a charge of −1, it has 6 O at 2.12 to 2.34 Å, where Lu had 8 O at 2.25 to 2.42 Å (of which 2 O are now 2.68 Å away). At a charge of +2, with one unpaired electron and 89% of the atoms' spin on two O, it has 6 O at 1.99 to 2.27 Å, where Lu had 8 O at 2.25 to 2.42 Å (of which 2 O are now 2.90 to 2.93 Å away), and lies 0.6 Å off the site, and one O atom has moved 1.6 Å off its site. At a charge of +3, it has 7 O at 2.04 to 2.35 Å, where Lu had 8 O at 2.25 to 2.42 Å (of which 1 O is now 2.82 Å away), and lies 0.5 Å off the site, and 2 O atoms have moved 1.2 to 1.4 Å off their sites.", "At a charge of +2, HSE06 leaves a force of 2.2 eV/Å, net of any in the perfect cell, on an atom, so that state might gain up to some tenths of an eV by relaxing. With self-interaction taken out, the study in r²SCAN traps a hole 0.81 eV from the valence-band top, at a charge of 0. Methods can differ by half an eV or more on such a carrier, even on one structure.", "That near the valence-band top, and at so high a charge, (+3/+2) may not lie in the gap at all, given the error of the correction for the cell's size.", "In the study in r²SCAN, the last hole at a charge of +3 is bound hardly more deeply, if at all, than one that traps itself in the perfect crystal, which gains 0.37 eV with its self-interaction avoided. So it may belong or pass to the host, and that charge may not be stable. In such a compound of Ta, HSE06's gap may be too wide as well as too narrow, and the levels' depths err with it.", "Another form of this crystal is 3 meV per atom lower, so this one may be unstable to a distortion that this supercell can't hold."]}, "run_times": {"this_property": ["Our DFT code, r²SCAN single point (12 atoms, 75 k-points): 8 s on 4 vCPUs (AMD EPYC).", "Our DFT code, HSE06 single point with band energies (12 atoms, 45 k-points, bands at 4 k-points): 45 s on 16 vCPUs (AMD EPYC).", "Our DFT code, r²SCAN single point with band energies (12 atoms, 147 k-points, bands at 4 k-points): 12 s on 4 vCPUs (AMD EPYC).", "Our DFT code, r²SCAN DFPT Γ-point phonons, permittivity and Born charges with their ground state (12 atoms, 75 k-points, further k-points of its own for the field's response): 20 s on 16 vCPUs (AMD EPYC).", "pydefect, finite-size charge corrections, 28 runs: 2 to 4 s each on 4 vCPUs (AMD EPYC), summing to 66 s.", "Its runs, timed or not, include those on the perfect crystal, and the semilocal search for the defect's structures."]}}